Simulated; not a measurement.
{"formula": "RbInAl2Br8", "space_group": "R-3", "property": "electric field gradients and quadrupole couplings", "method": {"name": "r²SCAN+rVV10", "program": "dft", "known_error": "In our tests on 74 crystals, 83 quadrupole couplings of various elements lay typically 10% from the measured ones, and within 25% four times in five, though small ones can be far off."}, "notes": ["The gradients are for atoms at rest. Vzz is the tensor's principal value of largest size. A coupling is the size of eQVzz/h, for the isotope's tabulated quadrupole moment Q (Stone, IAEA, INDC(NDS)-0833, 2021). A site's number counts its element's sites in the structure's order.", "Spin–orbit coupling is left out, which can move the gradients at and beside In. In our tests it moved some heavy elements' by next to nothing, and Bi's in Bi₂Se₃ by over half.", "The remaining notes are on the crystal's structure and ground state.", "The gap of a halide in r²SCAN+rVV10 is typically 25 to 35% too narrow, by our tests."], "values": {"sites": {"Rb": {"Vzz_1e21_V_per_m2": -1.99, "asymmetry": 0.0, "isotope": "87Rb", "quadrupole_coupling_size_MHz": 6.43, "highest_NQR_line_MHz": 3.21}, "In": {"Vzz_1e21_V_per_m2": 0.131, "asymmetry": 0.0, "isotope": "115In", "quadrupole_coupling_size_MHz": 2.45, "highest_NQR_line_MHz": 0.409}, "Al": {"Vzz_1e21_V_per_m2": -0.3, "asymmetry": 0.0, "isotope": "27Al", "quadrupole_coupling_size_MHz": 1.06, "highest_NQR_line_MHz": 0.318}, "Br1": {"Vzz_1e21_V_per_m2": 26.6, "asymmetry": 0.0, "Vzz_axis": "along c (towards a neighbouring Al)", "isotope": "79Br", "quadrupole_coupling_size_MHz": 198, "highest_NQR_line_MHz": 99.2}, "Br2": {"Vzz_1e21_V_per_m2": 25.6, "asymmetry": 0.33, "Vzz_axis": "towards a neighbouring Al", "isotope": "79Br", "quadrupole_coupling_size_MHz": 191, "highest_NQR_line_MHz": 97.2}}}, "structure": {"cell": {"a": 7.01, "c": 28.672}, "sites": [["Rb", "3a", 0, 0, 0], ["In", "3b", 0, 0, 0.5], ["Al", "6c", 0, 0, 0.2579], ["Br", "6c", 0, 0, 0.338], ["Br", "18f", -0.0038, 0.3917, 0.4359]], "relaxed_in": "r²SCAN+rVV10", "starting_structure": "a calculated one from the Alexandria database"}, "ground_state": {"method": "r²SCAN+rVV10", "program": "dft", "energy_above_hull_meV_per_atom": 8, "magnetic_order": "none"}, "notes_on_the_results": {"notes": ["By Löwdin's projections, Br1's p orbital along the axis of Vzz holds 1.63 electrons, and the two across it 1.90 each on average; Br2's p orbital along the axis of Vzz holds 1.63 electrons, and the two across it 1.88 each on average. These counts move charge from anions to cations, so they compare only between sites with like neighbours, and to about 0.03 electron. In our tests such counts followed large changes of a gradient, but not always those of about 10%."]}, "run_times": {"this_property": ["r²SCAN+rVV10 single point with electric field gradients (12 atoms, 108 k-points): 5 s on 16 vCPUs (AMD EPYC).", "r²SCAN+rVV10 single point (12 atoms, 108 k-points): 6 s on 16 vCPUs (AMD EPYC).", "Together these used 2.9 vCPU-minutes."]}}